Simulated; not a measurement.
{"material": "amorphous Hf₅₄Al₂₇Si₁₉ oxide", "family": "amorphous high-κ oxides", "design": {"base": "Hf", "second": "Al", "second_percent": 27, "third": "Si", "third_percent": 19, "fourth": null, "fourth_percent": 0, "nitrogen": 0}, "nominal_atomic_percent": {"Al": 9.42, "Hf": 18.85, "O": 65.1, "Si": 6.63}, "method": "One cell of this glass, which learned potentials quenched from the melt and DFT then relaxed. One cell's values scatter about the glass's. Springs kept the hot anions from pairing. So fast a quench leaves more disorder than a real glass has, and the composition may really crystallise or unmix. VASP then calculated the cells in r²SCAN+rVV10 at one k-point, without spin. A cell counts as relaxed if no force is over 0.15 eV/Å. A learned potential proposes how the ions follow a strain or a field, and directions in which it slides are pinned. That can leave one cell's modulus a fifth too high. The moduli are Voigt's averages, an upper bound. Neighbours are counted within 1.32 times the cation's usual distance to its three nearest anions, and their means are over the cations. The mean bond length averages each kind of bond's median. The formation energy is from the elements' crystals and molecules, whose runs had their own cutoff and k-meshes, with no correction. The electrons' responses are plain r²SCAN's. The spectrum is of independent electrons on a finer mesh, with the empty bands raised by HSE06's shift. Tauc's line is fitted where α is 30,000 to 200,000 per cm, and no gap is given where it ends well below the cells' lowest transitions. The index is at 633 nm, from ε∞ in a finite field, with that spectrum's dispersion.", "check_against_measurements": {"summary": "Against measurements on dense films and bulk glasses of oxides and oxynitrides, this method's mean error, and its root-mean-square error in a change, were: density 1% low and 5% (45 cases); Young's modulus 18% low and 21% (29 cases); index 1% high and 3% (34 cases); dielectric constant κ 3% low and 37% (76 cases); Tauc gap 13% low and 23% (31 cases, and 1 with no value). Over amorphous materials of all sorts, they were 1% high and 2% for 50 bond lengths, and 1% high and 13% for 53 coordination numbers. No formation energy or thermal conductivity was compared.", "properties": {"density": {"bar": "met", "least_change_taken_as_resolved": "12%"}, "Young's modulus": {"bar": "missed, with an error in a change of 21% (23% among films), against a bar of 11% and 64% for predicting no change", "least_change_taken_as_resolved": "26%"}, "refractive index": {"bar": "missed, with an error in a change of 4.1% among films, against a bar of 3.5% and 19% for predicting no change", "least_change_taken_as_resolved": "7%"}, "dielectric constant κ": {"bar": "missed, with an error in a change of 37% (45% among films), against a bar of 15% and 90% for predicting no change", "least_change_taken_as_resolved": "57%"}, "Tauc gap": {"bar": "missed, with an error in a change of 23%, against a bar of 9% and 39% for predicting no change", "least_change_taken_as_resolved": "26%"}, "mean bond length": {"bar": "missed, with an error in a change of 2.7% among films, against a bar of 2% and 22% for predicting no change", "least_change_taken_as_resolved": "4%"}, "mean coordination number": {"bar": "missed, with an error in a change of 13% (15% among films), against a bar of 10% and 69% for predicting no change", "least_change_taken_as_resolved": "17%"}}}, "atoms_in_the_cell": {"Al": 10, "Hf": 19, "O": 65, "Si": 6}, "density_g_per_cm3": 6.656, "youngs_modulus_gpa": 147.819, "mean_coordination": 5.486, "mean_bond_length_angstrom": 1.972, "formation_energy_ev_per_atom": -3.449, "bulk_modulus_gpa": 122.436, "shear_modulus_gpa": 56.907, "failures": [], "structure_from_the_learned_potential": {"cubic_cell_side_angstrom": 10.688, "positions_angstrom": {"Al": [[5.012, 2.945, 1.646], [9.385, 6.418, 1.199], [2.104, 0.406, 6.293], [10.458, 7.673, 4.025], [3.725, 2.514, 4.614], [3.09, 10.157, 3.082], [10.279, 7.37, 9.156], [1.393, 10.037, 8.948], [2.796, 6.385, 9.013], [2.901, 1.663, 10.054]], "Hf": [[10.253, 5.052, 6.537], [0.089, 4.118, 9.824], [7.489, 6.351, 7.879], [1.376, 4.831, 3.97], [7.359, 9.123, 10.31], [3.842, 8.838, 0.132], [7.179, 3.396, 5.889], [1.605, 6.985, 1.478], [1.603, 2.807, 1.725], [5.497, 3.952, 9.162], [7.949, 5.786, 4.048], [5.424, 0.544, 5.452], [6.486, 6.13, 0.881], [0.365, 0.658, 3.816], [8.375, 9.712, 3.408], [4.882, 8.943, 7.685], [10.237, 1.768, 7.461], [8.995, 2.984, 2.419], [2.587, 3.741, 7.598]], "O": [[3.958, 5.199, 8.139], [9.627, 5.646, 8.403], [5.986, 7.395, 7.242], [1.186, 6.978, 8.061], [1.31, 0.975, 8.167], [7.396, 1.355, 5.917], [1.677, 7.081, 3.752], [9.081, 0.957, 3.046], [1.871, 5.04, 1.993], [5.472, 4.281, 0.574], [1.616, 4.874, 5.974], [9.222, 3.312, 6.389], [10.459, 7.183, 2.269], [8.597, 9.784, 5.358], [3.932, 10.46, 6.619], [1.708, 0.846, 2.316], [6.665, 5.7, 9.614], [3.522, 2.363, 0.936], [2.823, 10.546, 9.961], [5.267, 2.564, 5.583], [3.938, 8.671, 3.903], [8.09, 2.527, 0.782], [1.337, 2.459, 10.392], [8.319, 5.234, 1.953], [8.363, 5.827, 6.078], [1.487, 9.481, 7.205], [0.16, 2.88, 3.359], [8.11, 0.23, 10.113], [6.619, 2.322, 9.348], [6.489, 10.016, 6.856], [6.157, 5.132, 5.102], [0.548, 3.56, 7.8], [0.362, 8.878, 9.703], [8.487, 7.944, 8.871], [0.366, 1.102, 5.766], [9.324, 2.541, 9.239], [5.552, 7.81, 0.537], [10.405, 9.425, 3.494], [0.114, 7.552, 5.82], [10.149, 5.459, 4.341], [10.628, 6.261, 10.623], [5.574, 9.576, 9.461], [8.093, 7.448, 0.684], [4.866, 3.751, 3.239], [2.849, 7.599, 6.079], [4.484, 10.183, 1.734], [6.041, 1.609, 1.988], [4.088, 0.905, 3.948], [2.505, 3.231, 3.655], [6.718, 4.341, 7.579], [3.739, 5.922, 4.249], [2.784, 2.224, 6.165], [3.812, 2.65, 8.87], [7.921, 3.681, 3.989], [7.154, 9.824, 1.63], [3.465, 8.105, 8.786], [2.46, 8.792, 1.712], [8.544, 7.666, 3.798], [2.98, 6.874, 0.049], [6.056, 6.157, 2.914], [6.368, 10.388, 3.826], [1.878, 4.851, 9.356], [1.997, 10.339, 4.59], [9.0, 0.227, 7.692], [10.428, 3.749, 1.084]], "Si": [[5.139, 5.208, 3.86], [8.018, 1.849, 10.022], [5.914, 0.054, 2.252], [7.968, 10.615, 6.538], [1.383, 7.936, 6.742], [3.135, 7.457, 4.482]]}}, "structure_relaxed_by_dft": {"cubic_cell_side_angstrom": 10.67, "positions_angstrom": {"Al": [[5.007, 2.944, 1.647], [9.364, 6.403, 1.198], [2.101, 0.411, 6.289], [10.436, 7.651, 4.019], [3.728, 2.507, 4.599], [3.079, 10.144, 3.073], [10.259, 7.36, 9.147], [1.395, 10.028, 8.938], [2.792, 6.376, 8.999], [2.906, 1.662, 10.025]], "Hf": [[10.234, 5.044, 6.53], [0.081, 4.113, 9.806], [7.476, 6.331, 7.872], [1.35, 4.795, 3.956], [7.344, 9.108, 10.289], [3.836, 8.824, 0.137], [7.167, 3.389, 5.884], [1.593, 6.981, 1.477], [1.61, 2.804, 1.713], [5.488, 3.953, 9.152], [7.929, 5.78, 4.048], [5.421, 0.537, 5.447], [6.482, 6.119, 0.886], [0.368, 0.656, 3.809], [8.374, 9.687, 3.375], [4.876, 8.936, 7.68], [10.224, 1.766, 7.454], [8.975, 2.972, 2.418], [2.581, 3.738, 7.582]], "O": [[3.952, 5.197, 8.117], [9.603, 5.634, 8.398], [5.97, 7.378, 7.246], [1.173, 6.962, 8.051], [1.34, 0.987, 8.147], [7.379, 1.35, 5.925], [1.665, 7.07, 3.743], [9.087, 0.959, 3.012], [1.857, 5.027, 1.985], [5.458, 4.279, 0.573], [1.605, 4.863, 5.955], [9.21, 3.297, 6.388], [10.433, 7.152, 2.274], [8.613, 9.801, 5.322], [3.92, 10.442, 6.612], [1.716, 0.839, 2.315], [6.669, 5.683, 9.608], [3.522, 2.357, 0.93], [2.827, 10.531, 9.946], [5.261, 2.564, 5.574], [3.941, 8.654, 3.895], [8.05, 2.547, 0.778], [1.346, 2.462, 10.358], [8.295, 5.22, 1.941], [8.344, 5.804, 6.073], [1.462, 9.472, 7.197], [0.169, 2.898, 3.366], [8.1, 0.234, 10.097], [6.592, 2.307, 9.32], [6.49, 9.973, 6.829], [6.145, 5.128, 5.103], [0.55, 3.559, 7.79], [0.375, 8.856, 9.707], [8.478, 7.936, 8.853], [0.365, 1.118, 5.753], [9.302, 2.545, 9.222], [5.553, 7.801, 0.518], [10.401, 9.401, 3.47], [0.096, 7.534, 5.814], [10.114, 5.466, 4.331], [10.608, 6.245, 10.607], [5.56, 9.578, 9.447], [8.082, 7.444, 0.691], [4.859, 3.743, 3.238], [2.828, 7.589, 6.069], [4.479, 10.165, 1.727], [6.037, 1.611, 1.996], [4.091, 0.894, 3.942], [2.512, 3.215, 3.636], [6.708, 4.339, 7.574], [3.722, 5.906, 4.253], [2.775, 2.222, 6.143], [3.812, 2.651, 8.849], [7.921, 3.681, 3.996], [7.144, 9.812, 1.614], [3.448, 8.094, 8.773], [2.449, 8.788, 1.717], [8.519, 7.659, 3.792], [2.979, 6.858, 0.055], [6.034, 6.151, 2.907], [6.371, 10.36, 3.821], [1.877, 4.846, 9.335], [1.991, 10.317, 4.591], [9.002, 0.212, 7.684], [10.404, 3.716, 1.08]], "Si": [[5.125, 5.202, 3.861], [7.994, 1.853, 10.007], [5.907, 0.052, 2.254], [7.969, 10.591, 6.526], [1.365, 7.926, 6.734], [3.122, 7.444, 4.473]]}}, "run_times": ["melt and quench on the learned potential PET-MAD-S 1.6 (with VASP's single points, to correct its pressure), 6 runs (98 to 103 atoms): 4,971 to 8,183 s each on 4 vCPUs (AMD EPYC, Intel Xeon).", "r²SCAN+rVV10 relaxation in VASP, 6 runs (98 to 103 atoms): 205 to 461 s each on 16 vCPUs (AMD EPYC, Intel Xeon).", "r²SCAN response to a field in VASP, 4 runs (98 to 103 atoms): 677 to 2,531 s each on 16 vCPUs (AMD EPYC, Intel Xeon).", "r²SCAN+rVV10 force constants in VASP, 4 runs (98 to 103 atoms): 644 to 779 s each on 16 vCPUs (AMD EPYC).", "r²SCAN+rVV10 elastic constants in VASP, 6 runs (98 to 103 atoms): 843 to 1,325 s each on 16 vCPUs (AMD EPYC, Intel Xeon).", "HSE06 levels in VASP, 4 runs (98 to 103 atoms): 119 to 224 s each on 16 vCPUs (AMD EPYC, Intel Xeon).", "r²SCAN optical spectrum in VASP, 4 runs (98 to 103 atoms): 490 to 801 s each on 16 vCPUs (AMD EPYC, Intel Xeon).", "r²SCAN response to a field in VASP (again, by damped steps, as the Born charges had missed their sum rule) (100 atoms): 1,581 s on 16 vCPUs (Intel Xeon)."]}